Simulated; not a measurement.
{"formula": "MgHg2Te3", "space_group": "Cmc2_1", "property": "band gap under pressure", "method": {"name": "r²SCAN+rVV10, from cells of slightly less and more volume with the shape and atoms relaxed, at 0 K", "program": "dft", "known_error": "In our tests of r²SCAN on nine mostly stiff crystals without moments, the gap's dE/d ln V was on average 1.0 eV from the measured one and its dE/dP 7 meV per GPa, though a soft crystal's error per GPa can be many times that."}, "notes": ["The slopes leave out spin–orbit coupling, which can change them.", "The remaining notes are on the crystal's structure and ground state.", "Without spin–orbit coupling, a narrow gap in r²SCAN+rVV10 of a compound of Sb, Te, Hg or Tl can be too wide as well as too narrow.", "With spin–orbit coupling a gap in r²SCAN+rVV10 is usually too narrow, so it needn't be nearer the real one than the gap without."], "values": {"gap_slope_with_pressure_meV_per_GPa": 78.1, "gap_slope_with_log_volume_eV": -3.21, "least_direct_gap_slope_with_log_volume_eV": -3.21, "hydrostatic_bulk_modulus_GPa": 41.0}, "structure": {"cell": {"a": 13.738, "b": 7.936, "c": 7.547}, "sites": [["Mg", "4a", 0, 0.1654, 0], ["Hg", "8b", 0.167, 0.3314, 0.4991], ["Te", "4a", 0, 0.1616, 0.3684], ["Te", "8b", 0.1642, 0.3326, 0.8743]], "relaxed_in": "r²SCAN+rVV10", "starting_structure": "a calculated one from the Open Quantum Materials Database"}, "ground_state": {"method": "r²SCAN+rVV10", "program": "dft", "energy_above_hull_meV_per_atom": 18, "band_gap_eV": 0.75, "band_gap_with_spin_orbit_eV": 0.5, "magnetic_order": "none"}, "notes_on_the_results": {"notes": ["With 2% less and more volume (steps of 0.02 in ln V), and the shape and atoms relaxed, the pressure changes by +0.86 and −0.78 GPa, which is a bulk modulus of 41.0 GPa. Each 1% of volume changes a by 0.36%, b by 0.35% and c by 0.29%.", "The r²SCAN+rVV10 gap changes by +65 meV when squeezed and by −64 meV when stretched, so dE/d ln V is −3.21 eV and dE/dP is 78.1 meV per GPa.", "The gap stays direct, so the least direct gap has nearly the same slope."]}, "run_times": {"this_property": ["r²SCAN+rVV10 relaxation in a fixed cell, 6 runs (12 atoms, 90 k-points): from 12 s (1 step) to 39 s (4 steps) on 16 vCPUs (AMD EPYC), summing to 2.8 min.", "r²SCAN+rVV10 single point with band energies, 3 runs (12 atoms, 60 k-points, bands at 27 k-points): 13 to 20 s each on 16 vCPUs (AMD EPYC), summing to 46 s.", "Together these used 57 vCPU-minutes."]}}